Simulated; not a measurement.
{"material": "amorphous SiO₂/largely crystalline HfO₂ with an oxide layer of 50% Li and 50% Lu", "family": "dipole layers between amorphous silica and largely crystalline hafnia", "design": {"dopant": "Li", "codopant": "Lu", "share": 50}, "added_cations_1e14_per_cm2": {"Li": 3.63, "Lu": 3.63}, "method": "Learned potentials made this structure. NEP89 quenched the two films, and PET-MAD relaxed them, and then, with every mass set to 25 u, melted the middle of the stack at 5000 K, held it at 3200 K for 4.5 ps, cooled it to 1400 K in 9 ps and then to 100 K, and relaxed it. r²SCAN at 500 eV (PAW, Γ point, dipole correction) then relaxed it for up to 12 steps, towards 0.12 eV/Å. Atoms tagged 0 stayed where the potentials put them, and those tagged 2 moved as one body. The undoped stacks' and crystalline oxides' values were calculated beforehand in the DFT code, with the same PAW files. A threshold shift is the vacuum step of a blank, which is the same stack with a layer of HfO₂, less this stack's.", "check_against_measurements": "This method missed its check: for six elements, differences between mean shifts were 0.32 V off, where 0.25 was allowed and predicting no change gives 0.44. That supports a large change's direction, and not its size. The other quantities are unchecked. No measured shift was compared for Li. No measured shift was compared for Lu.", "limits": "There is no silicon channel, gate metal or fixed charge, and the layer was put at the interface by hand. The potentials have no explicit long-range electrostatics. PET-MAD's energies favour large dipoles more than r²SCAN's do, so it probably exaggerates differences between layers. The slab's free faces can set its gap. The melt's height is fixed by an assumed volume for each oxide, which the added thickness mostly repeats.", "note": "This is one small glass. Its step scatters from glass to glass by 0.6 to 1.2 V, depending on the layer, so only the mean of many is a prediction. A state's shares are as the DFT code divides it among the atoms, and another division would give other shares.", "zero_of_the_shifts": "The blank only adds HfO₂ to HfO₂, which should shift nothing, yet its vacuum step lies 0.26 ± 0.05 V from that of the stack with no layer, for an unknown cause. So the zero of these shifts is unsure by about that much, and those from the blank were mostly more negative than the measured ones.", "threshold_shift_of_all_cells_V": {"mean": -0.632, "standard_error": 0.084, "cells": 128, "mean_from_the_stack_with_no_layer": -0.367}, "r2SCAN": {"vacuum_step_hafnia_less_silica_eV": 0.796, "slab_gap_eV": 3.484, "highest_filled_state_shares": {"Si": 0.0, "O": 0.96, "Hf": 0.04, "Lu": 0.0, "Li": 0.0}, "lowest_empty_state_shares": {"Si": 0.2, "O": 0.68, "Hf": 0.02, "Lu": 0.07, "Li": 0.02}, "threshold_shift_V": -2.276, "largest_force_left_eV_per_angstrom": 0.064, "dopants": {"Li": {"effective_coordination_number": 2.67, "oxygen_bond_angstrom": 1.928, "share_of_its_oxygens_on_Si": 0.5, "share_of_its_oxygens_on_Hf": 0.5}, "Lu": {"effective_coordination_number": 4.43, "oxygen_bond_angstrom": 2.171, "share_of_its_oxygens_on_Si": 0.63, "share_of_its_oxygens_on_Hf": 0.63}}, "Si_O_Si_bridges": 40, "oxygens_on_one_Si": 16, "O_O_bonds": 0}, "structure_from_the_learned_potentials": {"cell_angstrom": [10.5, 10.5, 28.0], "elements": "Si O Si O O O O O O Si O O Si O O O Si O O O Si O O O Si O O O O O Si O Si Si Si Si Si Si O O O O O Si Si O O O Si O O Si O Si Si O O Si O Si O O O O Si O O O O O Si O O Hf O O O O O O O O Hf Hf O Hf O O Hf O O O O O O O O O Hf Hf Hf Hf Hf Hf Hf O Hf O O O O O Hf Hf Hf Hf O O O Hf O O O Hf O O O Hf O O O O O Hf Hf O O O O Hf O Hf O O O Lu O Lu O O Li Lu O Li O Lu Li Li O O", "tags": "0010100110000100011111110000010100001110001101101101011001100100011011102112212211121121212121122212121112211112112122112222112222121221121212211111111111111111", "positions_angstrom": [[4.132, 8.754, 5.721], [2.688, 8.373, 5.019], [8.821, 0.373, 12.468], [7.721, 10.191, 6.082], [8.235, 9.513, 11.774], [3.812, 10.216, 6.329], [1.936, 1.716, 5.839], [4.057, 3.711, 10.227], [3.194, 0.308, 12.795], [5.612, 3.394, 6.433], [0.353, 2.418, 7.929], [10.269, 0.332, 6.435], [8.254, 7.881, 8.256], [9.609, 2.873, 10.1], [8.756, 3.938, 7.691], [3.432, 5.638, 8.139], [9.342, 2.672, 8.522], [0.949, 3.31, 12.053], [2.346, 8.498, 11.921], [6.65, 3.207, 10.384], [2.501, 9.382, 13.335], [5.994, 5.549, 9.599], [8.933, 0.288, 14.068], [1.35, 6.919, 9.87], [0.407, 1.832, 6.391], [3.043, 1.366, 8.108], [9.001, 9.326, 8.239], [4.945, 4.82, 6.009], [0.233, 7.231, 5.34], [10.413, 8.619, 10.951], [9.237, 6.753, 5.779], [3.682, 7.705, 9.548], [8.638, 3.799, 6.064], [2.546, 6.866, 8.764], [3.883, 5.871, 6.584], [1.753, 7.31, 5.866], [1.46, 8.438, 10.543], [6.545, 2.516, 11.854], [1.667, 1.737, 10.296], [9.83, 2.774, 5.563], [2.514, 5.866, 5.689], [5.71, 3.415, 8.037], [0.025, 1.949, 15.68], [3.311, 4.253, 14.7], [7.04, 8.724, 5.863], [3.964, 0.538, 10.312], [1.783, 9.729, 9.553], [8.46, 1.379, 8.044], [5.445, 4.016, 9.511], [5.313, 9.39, 11.923], [4.424, 7.41, 6.609], [8.927, 8.149, 11.231], [5.634, 8.903, 5.059], [0.292, 2.246, 11.086], [1.162, 3.106, 15.927], [9.16, 6.843, 7.402], [8.917, 5.226, 5.351], [2.581, 0.643, 9.491], [8.109, 7.533, 9.843], [3.354, 1.25, 6.54], [6.888, 8.104, 7.384], [6.754, 3.824, 12.771], [7.098, 3.296, 5.767], [4.581, 2.198, 6.028], [8.854, 0.055, 7.194], [1.093, 9.782, 13.966], [7.709, 1.493, 12.142], [1.863, 7.658, 7.486], [8.641, 6.929, 12.211], [3.496, 8.558, 14.297], [4.511, 0.214, 11.807], [8.114, 7.74, 5.116], [9.006, 1.688, 22.927], [0.023, 10.391, 15.528], [8.126, 7.016, 17.088], [6.197, 1.686, 22.977], [9.006, 5.19, 22.924], [4.981, 7.144, 18.041], [1.267, 3.437, 21.165], [3.762, 8.687, 22.928], [2.649, 7.454, 16.93], [7.756, 5.659, 19.305], [1.024, 6.368, 16.224], [10.301, 10.435, 22.554], [2.101, 3.228, 17.216], [3.439, 3.212, 18.718], [3.757, 1.693, 22.923], [5.296, 4.234, 18.348], [7.634, 1.688, 21.454], [1.515, 10.205, 16.769], [3.798, 6.936, 20.968], [7.317, 8.555, 14.396], [9.012, 8.689, 22.927], [3.904, 4.422, 13.174], [10.331, 8.966, 18.916], [3.754, 5.19, 22.928], [6.196, 5.186, 22.978], [3.792, 3.444, 20.968], [5.837, 5.143, 14.097], [5.051, 6.937, 22.554], [4.43, 7.974, 15.987], [2.385, 5.188, 21.452], [6.527, 5.779, 17.789], [9.223, 7.192, 18.889], [3.197, 6.982, 18.845], [6.517, 3.438, 21.164], [10.304, 6.937, 22.549], [8.825, 10.029, 16.704], [10.319, 1.094, 18.614], [7.173, 1.912, 15.994], [7.493, 1.504, 19.134], [9.043, 3.436, 20.97], [8.316, 7.095, 15.11], [8.789, 10.403, 18.785], [7.634, 5.188, 21.453], [1.362, 10.41, 18.71], [9.046, 10.436, 20.97], [0.947, 5.188, 22.975], [7.589, 4.197, 17.041], [6.49, 2.576, 17.79], [0.946, 1.686, 22.981], [6.203, 8.689, 22.979], [6.52, 10.436, 21.162], [5.046, 3.438, 22.552], [4.748, 1.745, 18.131], [5.148, 1.729, 12.181], [6.522, 6.939, 21.167], [5.054, 10.436, 22.552], [1.27, 10.438, 21.165], [3.796, 10.434, 20.971], [0.342, 6.354, 18.047], [9.046, 6.939, 20.967], [2.567, 5.594, 15.144], [2.389, 8.688, 21.454], [2.383, 1.688, 21.454], [2.466, 1.549, 19.38], [2.685, 5.121, 19.285], [1.273, 6.939, 21.16], [7.915, 5.202, 14.503], [10.297, 3.436, 22.554], [7.788, 8.675, 19.336], [7.638, 8.688, 21.455], [0.953, 8.686, 22.977], [2.555, 8.785, 19.368], [5.871, 6.543, 15.604], [8.669, 3.42, 15.482], [2.242, 3.015, 14.675], [7.105, 10.323, 15.512], [5.376, 9.558, 16.418], [0.167, 4.43, 15.824], [4.258, 7.825, 11.362], [7.25, 5.556, 11.32], [5.869, 6.434, 12.572], [4.692, 0.245, 19.313], [4.728, 4.042, 15.454], [3.045, 2.982, 11.865], [6.503, 8.326, 12.772], [5.249, 7.123, 8.776], [10.173, 0.91, 11.763], [10.257, 7.55, 15.27]]}, "structure_after_r2SCAN": {"cell_angstrom": [10.5, 10.5, 28.0], "elements": "Si O Si O O O O O O Si O O Si O O O Si O O O Si O O O Si O O O O O Si O Si Si Si Si Si Si O O O O O Si Si O O O Si O O Si O Si Si O O Si O Si O O O O Si O O O O O Si O O Hf O O O O O O O O Hf Hf O Hf O O Hf O O O O O O O O O Hf Hf Hf Hf Hf Hf Hf O Hf O O O O O Hf Hf Hf Hf O O O Hf O O O Hf O O O Hf O O O O O Hf Hf O O O O Hf O Hf O O O Lu O Lu O O Li Lu O Li O Lu Li Li O O", "tags": "0010100110000100011111110000010100001110001101101101011001100100011011102112212211121121212121122212121112211112112122112222112222121221121212211111111111111111", "positions_angstrom": [[4.132, 8.754, 5.721], [2.688, 8.373, 5.019], [8.679, 0.41, 12.439], [7.721, 10.191, 6.082], [8.194, 9.469, 11.818], [3.812, 10.216, 6.329], [1.936, 1.716, 5.839], [3.998, 3.782, 10.224], [3.021, 0.395, 12.8], [5.612, 3.394, 6.433], [0.353, 2.418, 7.929], [10.269, 0.332, 6.435], [8.254, 7.881, 8.256], [9.564, 2.883, 10.091], [8.756, 3.938, 7.691], [3.432, 5.638, 8.139], [9.342, 2.672, 8.522], [0.842, 3.353, 12.03], [2.193, 8.597, 11.899], [6.55, 3.27, 10.423], [2.276, 9.484, 13.323], [5.986, 5.575, 9.557], [8.725, 0.494, 14.039], [1.342, 6.933, 9.857], [0.407, 1.832, 6.391], [3.043, 1.366, 8.108], [9.001, 9.326, 8.239], [4.945, 4.82, 6.009], [0.233, 7.231, 5.34], [10.326, 8.666, 10.789], [9.237, 6.753, 5.779], [3.672, 7.709, 9.558], [8.638, 3.799, 6.064], [2.546, 6.866, 8.764], [3.883, 5.871, 6.584], [1.753, 7.31, 5.866], [1.391, 8.482, 10.486], [6.422, 2.553, 11.878], [1.605, 1.738, 10.302], [9.83, 2.774, 5.563], [2.514, 5.866, 5.689], [5.71, 3.415, 8.037], [-0.13, 2.132, 15.633], [3.221, 4.415, 14.78], [7.04, 8.724, 5.863], [3.919, 0.536, 10.33], [1.755, 9.75, 9.484], [8.46, 1.379, 8.044], [5.393, 4.062, 9.498], [5.209, 9.498, 12.059], [4.424, 7.41, 6.609], [8.896, 8.139, 11.211], [5.634, 8.903, 5.059], [0.23, 2.243, 11.088], [0.993, 3.302, 15.896], [9.16, 6.843, 7.402], [8.917, 5.226, 5.351], [2.549, 0.669, 9.499], [8.043, 7.552, 9.829], [3.354, 1.25, 6.54], [6.888, 8.104, 7.384], [6.695, 3.816, 12.841], [7.098, 3.296, 5.767], [4.581, 2.198, 6.028], [8.854, 0.055, 7.194], [0.869, 9.915, 13.937], [7.509, 1.411, 11.948], [1.863, 7.658, 7.486], [8.706, 6.871, 12.145], [3.22, 8.612, 14.278], [4.374, 0.296, 11.871], [8.114, 7.74, 5.116], [8.699, 2.013, 22.957], [-0.174, 10.563, 15.538], [7.86, 7.263, 17.117], [5.89, 2.01, 23.007], [8.7, 5.515, 22.954], [4.752, 7.356, 18.001], [0.96, 3.762, 21.195], [3.455, 9.011, 22.958], [2.381, 7.728, 16.992], [7.462, 5.951, 19.34], [0.856, 6.528, 16.333], [9.994, 10.76, 22.583], [1.901, 3.458, 17.199], [3.169, 3.51, 18.767], [3.45, 2.018, 22.953], [5.031, 4.468, 18.338], [7.327, 2.012, 21.484], [1.273, 10.464, 16.801], [3.491, 7.261, 20.998], [7.298, 8.668, 14.374], [8.706, 9.013, 22.957], [3.748, 4.661, 13.219], [10.06, 9.263, 18.977], [3.447, 5.515, 22.958], [5.889, 5.511, 23.008], [3.485, 3.768, 20.998], [5.741, 5.271, 14.099], [4.744, 7.262, 22.584], [4.174, 8.065, 15.975], [2.078, 5.513, 21.482], [6.296, 5.981, 17.802], [8.937, 7.502, 18.934], [3.002, 7.301, 18.899], [6.21, 3.762, 21.194], [9.997, 7.262, 22.579], [8.629, 10.234, 16.707], [10.041, 1.394, 18.603], [6.963, 2.048, 16.0], [7.179, 1.777, 19.109], [8.736, 3.761, 21.0], [8.208, 7.222, 15.182], [8.515, 10.707, 18.809], [7.327, 5.512, 21.483], [1.086, 10.712, 18.744], [8.739, 10.76, 21.0], [0.64, 5.512, 23.005], [7.356, 4.386, 17.061], [6.165, 2.78, 17.732], [0.64, 2.011, 23.011], [5.896, 9.013, 23.009], [6.213, 10.761, 21.191], [4.739, 3.762, 22.581], [4.427, 1.991, 18.151], [4.983, 1.838, 12.224], [6.215, 7.263, 21.197], [4.747, 10.76, 22.582], [0.963, 10.762, 21.195], [3.49, 10.759, 21.0], [0.011, 6.587, 18.066], [8.74, 7.263, 20.997], [2.568, 5.75, 15.373], [2.082, 9.013, 21.484], [2.076, 2.013, 21.484], [2.161, 1.869, 19.412], [2.422, 5.448, 19.276], [0.966, 7.264, 21.189], [7.78, 5.345, 14.523], [9.99, 3.761, 22.584], [7.5, 8.985, 19.344], [7.331, 9.012, 21.485], [0.646, 9.01, 23.006], [2.3, 9.096, 19.39], [5.65, 6.682, 15.544], [8.485, 3.561, 15.548], [2.102, 3.224, 14.661], [6.922, 10.455, 15.473], [5.141, 9.673, 16.244], [0.001, 4.622, 15.796], [4.204, 7.851, 11.462], [7.232, 5.55, 11.326], [5.833, 6.5, 12.496], [4.373, 0.545, 19.371], [4.676, 4.064, 15.411], [2.954, 3.168, 11.932], [6.449, 8.405, 12.783], [5.276, 7.182, 8.845], [10.048, 0.935, 11.746], [10.134, 7.699, 15.324]]}, "run_times": ["melt and quench of 2 cells with the learned potential PET-MAD, 64 runs (160 atoms): 1,886 to 5,383 s each on 4 vCPUs (AMD EPYC, Intel Xeon).", "r²SCAN relaxation, 128 runs (160 atoms): 102 to 1,441 s each on 16 vCPUs (AMD EPYC, Intel Xeon).", "HSE06 single point, 4 runs (160 atoms): 375 to 519 s each on 16 vCPUs (AMD EPYC)."]}